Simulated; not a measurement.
{"formula": "CeUSbN2", "space_group": "I4mm", "property": "orbital make-up of the electronic states", "method": {"name": "r²SCAN, with Löwdin's projections of the states", "program": "our DFT code", "known_error": "In our tests on 61 crystals, our DFT code and VASP agreed within 0.05 eV on a centre and 1 point on a share nine times in ten, but another choice of orbitals often changes a share by 10 to 60% of itself, and typically moves a centre by 0.1 eV, or by 0.3 for an early metal's d and 0.7 for a metal's p."}, "notes": ["Our DFT code projects the states on free atoms' orbitals, made orthogonal by Löwdin's method, and our own script averages over energy, so counts and shares are approximate.", "A shell's centre is the mean energy of the middle 80% of its filled states, over all its element's atoms, and its marks are the means around their 10% and 90% points. Its count includes its share of the bonds, so a formally empty shell has one too.", "What a shell has below the lowest energy that is counted, as in the 2s bands of N, O and F, is left out, so its count can be short.", "Energies are from the Fermi level, and states are counted down to −12 eV, or −17 for Sb 5s. A shell may have gaps between its marks, so its centre is a mean and needn't be a level. Weight in a distant band can pull a mark far out, and the centre too.", "In reality the 5f states of U are much changed by spin–orbit coupling and by correlation, which are left out, so their figures are only a rough guide.", "Densities of states are of both spins, and are converged to about 5%, except beside narrow peaks and in dips. Those at the Fermi level are averaged over about 0.1 eV, so beside a steep edge they take in its tail.", "The rest of the states lies in shells that aren't named, such as most elements' outer s, or in no orbital, as between the atoms. Most metals' empty p shells aren't projected on, so their neighbours' counts and shares take in part of that weight.", "The d shells of Ce and U are wide enough to take in part of the neighbours' states, so their weight in the filled states and at the Fermi level can be too high.", "These states are calculated without spin–orbit coupling, which would split Ce 4f and Sb 5p.", "The remaining notes are on the crystal's structure and ground state.", "r²SCAN leaves the 4f electron of trivalent Ce at the Fermi level, which can make an insulator a metal. A partly filled 4f shell has several states in r²SCAN, and a calculation can end in one that is up to 0.1 eV per atom above the lowest.", "A partly filled 5f shell has several states in r²SCAN, and a calculation can end in one that is up to 0.1 eV per atom above the lowest, with another gap and another ranking of the magnetic orders. In our tests, r²SCAN's volumes for metals with moments on uranium ran from 4% too small to 7% too large. In our tests against measurement, r²SCAN bound U₂N₃ too strongly, by 0.12 to 0.15 eV per atom, though it had UN's formation energy right.", "DFT can miss strong correlation in the 5f bands of uranium, so the real states at the Fermi level may be quite different.", "The ground state's two gaps alone don't show whether spin–orbit coupling has inverted the bands.", "r²SCAN can give a metal moments that are too large, or that the real one lacks, and can choose the wrong order."], "caution": "The crystal's structure or ground state is in some doubt; see the notes after the results.", "structure": {"cell": {"a": 3.907, "c": 12.713}, "sites": [["Ce", "2a", 0, 0, 0], ["U", "2a", 0, 0, 0.3192], ["Sb", "2a", 0, 0, 0.6597], ["N", "4b", 0, 0.5, 0.3993]], "relaxed_in": "r²SCAN", "starting_structure": "a calculated one from the Alexandria database"}, "values": {"filled_shells": {"Ce 5d": {"electrons_per_atom": 1.8, "centre_eV": -3.51, "lower_mark_eV": -6.0, "upper_mark_eV": -1.3}, "Ce 4f": {"electrons_per_atom": 1.0, "centre_eV": -1.56, "lower_mark_eV": -3.7, "upper_mark_eV": -0.3}, "U 6d": {"electrons_per_atom": 2.0, "centre_eV": -3.88, "lower_mark_eV": -6.6, "upper_mark_eV": -1.7}, "U 5f": {"electrons_per_atom": 2.7, "centre_eV": -1.63, "lower_mark_eV": -3.9, "upper_mark_eV": -0.3}, "Sb 5s": {"electrons_per_atom": 1.6, "centre_eV": -8.94, "lower_mark_eV": -9.4, "upper_mark_eV": -7.1}, "Sb 5p": {"electrons_per_atom": 3.5, "centre_eV": -1.92, "lower_mark_eV": -3.8, "upper_mark_eV": -0.7}, "N 2p": {"electrons_per_atom": 3.6, "centre_eV": -3.61, "lower_mark_eV": -4.6, "upper_mark_eV": -2.2}}, "states_at_the_fermi_level_per_eV_per_atom": 0.055, "mean_states_per_eV_per_atom_in_ranges_from_the_fermi_level": {"−1.5 to 0 eV": 0.52, "−0.3 to 0 eV": 0.23, "0 to 0.3 eV": 1.33, "0 to 1.5 eV": 2.71}, "shares_at_the_fermi_level_percent": {"Ce 4f": 44, "U 5f": 28, "Sb 5p": 18, "Ce 5d": 3, "U 6d": 2, "N 2p": 2, "Sb 5s": 1, "the rest": 2}, "states_at_the_fermi_level_per_eV_per_atom_of_its_element": {"Ce 5d": 0.009, "Ce 4f": 0.12, "U 6d": 0.007, "U 5f": 0.078, "Sb 5s": 0.002, "Sb 5p": 0.049, "N 2p": 0.003}}, "ground_state": {"method": "r²SCAN", "program": "our DFT code", "energy_above_hull_meV_per_atom": 0, "magnetic_order": "antiferromagnetic"}, "notes_on_the_results": {"notes": ["Within 1.5 eV of the Fermi level the density of states, per eV and atom and averaged over about 0.1 eV, is highest (5.53) at +0.60 eV. It stays above half of that from +0.28 to +0.83 eV. Within 1.5 eV of the Fermi level it is lowest (0.053) at −0.05 eV.", "The remaining notes are on the crystal's structure and ground state.", "The ground state's moments on uranium are the spins alone, without the orbital moments that spin–orbit coupling brings. The real moments on uranium, and their order, may be quite different, and in many such metals they vanish.", "The ground state's bands, in r²SCAN, touch or overlap only slightly, and that functional can close a real gap."]}, "run_times": {"this_property": ["Our DFT code, r²SCAN single point with density of states (10 atoms, 243 k-points, 1,734-point k-mesh for the density of states, spin-polarised): 73 s on 16 vCPUs (Intel Xeon)."]}}